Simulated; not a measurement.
{"formula": "C14H10Cu2N6O", "space_group": "Pc", "property": "refractive index and optical absorption", "method": {"name": "r²SCAN+rVV10 by independent particles, moved to HSE06's gap, without excitons, local fields, phonons or spin–orbit coupling", "program": "dft", "known_error": "In our tests on 54 crystals with direct gaps over 1.2 eV, it missed the refractive index measured below the gap by 3% on average, while Abbe numbers were about a quarter too high, and absorption near the edge was often only half the measured."}, "notes": ["Local fields, which are strong in a molecule or a molecular ion, would lower the index most along its bonds, and can halve the birefringence, though they hardly changed a carbonate's.", "The onsets share the error of HSE06's gap. In our tests on 80 compounds of Cu or Ag, HSE06 missed the measured gap by 0.35 eV on average, and was usually too narrow.", "Coordinates of k are in the reciprocal axes of the conventional cell.", "The remaining notes are on the crystal's structure and ground state.", "r²SCAN binds monovalent Cu in oxides too weakly against divalent Cu and the metal, by about 0.1 eV for each Cu atom in our test against measurement. So it makes Cu₂O unstable against CuO and Cu, though the real one is stable.", "r²SCAN+rVV10 puts Cu's and Ag's filled d levels too high, so such a compound's gap is typically 0.6 to 1.1 eV too narrow, and can close."], "caution": "The crystal's structure or ground state is in some doubt; see the notes after the results.", "values": {"refractive_index_at_long_wavelengths": 1.9, "electronic_permittivity": 3.62, "refractive_index_at_589_nm": 2.16, "refractive_index_at_589_nm_by_polarisation": {"along b": 1.83, "nearly perpendicular to the bc plane": 2.07, "at 8° from c": 2.52}, "birefringence_at_long_wavelengths": 0.371, "birefringence_at_589_nm": 0.693, "abbe_number": null, "onset_of_direct_absorption_at_1_per_μm_eV": 2.21, "onset_above_band_gap_eV": 0.04, "onset_of_direct_absorption_at_10_per_μm_eV": 2.4, "direct_absorption_at_589_nm_per_μm": 0, "efficiency_of_an_ideal_solar_cell_0.5_μm_thick_by_direct_absorption_percent": 15.9}, "structure": {"cell": {"a": 6.581, "b": 8.496, "c": 14.113, "beta": 105.77}, "sites": [["Cu", "2a", 0, 0.1659, 0], ["Cu", "2a", 0.3642, 0.3301, 0.4825], ["C", "2a", 0.237, 0.1415, 0.5016], ["C", "2a", 0.2464, 0.4703, 0.9854], ["C", "2a", 0.4755, 0.3532, 0.7866], ["C", "2a", 0.5464, 0.3605, 0.703], ["C", "2a", 0.5992, 0.1644, 0.1936], ["C", "2a", 0.5929, 0.2706, 0.8678], ["C", "2a", 0.6302, 0.2746, 0.3586], ["C", "2a", 0.6805, 0.1412, 0.1141], ["C", "2a", 0.7201, 0.2466, 0.275], ["C", "2a", 0.7309, 0.2793, 0.7012], ["C", "2a", 0.8085, 0.2691, 0.6146], ["C", "2a", 0.8397, 0.2007, 0.7871], ["C", "2a", 0.9162, 0.3054, 0.2723], ["C", "2a", 0.9817, 0.2815, 0.1882], ["O", "2a", 0.4382, 0.2911, 0.3455], ["N", "2a", 0.1434, 0.026, 0.5057], ["N", "2a", 0.1661, 0.3506, 0.994], ["N", "2a", 0.6855, 0.3, 0.5281], ["N", "2a", 0.7675, 0.2814, 0.4498], ["N", "2a", 0.7745, 0.1974, 0.869], ["N", "2a", 0.8681, 0.1998, 0.1101], ["H", "2a", 0.1309, 0.3282, 0.1822], ["H", "2a", 0.3343, 0.4146, 0.7911], ["H", "2a", 0.4621, 0.4299, 0.6401], ["H", "2a", 0.445, 0.1183, 0.1922], ["H", "2a", 0.5427, 0.2662, 0.9348], ["H", "2a", 0.5927, 0.0737, 0.0509], ["H", "2a", 0.9215, 0.2469, 0.4621], ["H", "2a", 0.9688, 0.2266, 0.6228], ["H", "2a", 0.9859, 0.1382, 0.7907], ["H", "2a", 1.0152, 0.3721, 0.333]], "relaxed_in": "r²SCAN+rVV10", "starting_structure": "a measured one from the Crystallography Open Database"}, "ground_state": {"method": "r²SCAN+rVV10", "program": "dft", "energy_above_hull_meV_per_atom": 274, "magnetic_order": "none"}, "notes_on_the_results": {"notes": ["Every transition is moved up by 1.09 eV, which makes the least direct gap 2.20 eV, as in HSE06. The band gap in HSE06 is 2.17 eV, and without phonons nothing is absorbed between the two.", "The transition across r²SCAN+rVV10's least direct gap, at the zone-boundary point k = (0, 0.5, 0), is weak: its Kane energy 2|p|²/m is 0.02 eV, as a mean over polarisations. The first transition at that point whose mean Kane energy is 1 eV or more lies 2.16 eV higher.", "The polarisations' onsets lie close together: their spread, from where one reaches 1 per μm to where all do, is 0.06 eV.", "Up to 9 eV, the mean ε₂, smoothed by 0.1 eV, has 7 peaks, of which the lowest in energy and the most prominent are 2.1 at 2.5 eV, 2.1 at 3.1 eV, 4.9 at 4.5 eV and 4.1 at 6.6 eV.", "The mean index doesn't rise from 656 nm to 486, where it is 2.06 and 1.63, so it has no Abbe number.", "Sunlight (AM1.5G) offers 11.2 mA/cm² above the band gap of 2.17 eV, of which a film 500 nm thick on a mirror, with no reflection at its front, absorbs 9.3. With only the radiative loss of a perfect absorber with that gap, a film's efficiency would be 15.9%.", "The remaining notes are on the crystal's structure and ground state.", "The crystal's relaxation moved far from the starting structure.", "Its volume ends 6% smaller and its cell's b ends 6% shorter than in the measured structure from which it began."]}, "run_times": {"this_property": ["HSE06 single point with band energies (66 atoms, 18 k-points, bands at 6 k-points): 65 s on 32 vCPUs (AMD EPYC).", "r²SCAN+rVV10 single point with independent-particle optics (66 atoms, 24 k-points, 12-point k-mesh for the optics, 314 bands, k·p interpolation between the k-points): 71 s on 16 vCPUs (AMD EPYC).", "r²SCAN+rVV10 single point with independent-particle optics (66 atoms, 24 k-points, 1 k-point for the optics, 81 empty bands): 66 s on 16 vCPUs (AMD EPYC).", "Together these used 71 vCPU-minutes."]}}